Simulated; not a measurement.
{"formula": "Li2B4O7", "space_group": "I4_1cd", "property": "an error bar on a formation energy", "method": {"name": "BEEF-vdW's ensemble, starting from the crystal as relaxed in r²SCAN", "program": "VASP 6.6.1", "settings": {"compare": "elements"}, "run_in": "BEEF-vdW", "as_run": ["Energies in BEEF-vdW, by VASP. Each spread is one standard deviation over its ensemble of functionals, with the structures and densities held.", "The crystal was relaxed again in BEEF-vdW, and its volume grew by 6.5%."], "by_quantity": ["formation energy: BEEF-vdW, with its ensemble's spread"], "in_general": "The crystal, its elements and competing phases are relaxed in BEEF-vdW, a trained functional with an ensemble of variants (Wellendorff et al., 2012). Of our 124 nonmagnetic compounds, 65% had a measured enthalpy within one spread. BEEF-vdW's formation enthalpies were 0.18 eV per atom too shallow for insulators, 0.12 for carbides, nitrides and borides, and about right for intermetallics. The spread misses errors that all variants share, as in NiO. VASP gives the energies, their parts, forces and stresses, and ASE makes the ensemble's members from the parts. Our own scripts step the structures to their minima, take differences between phases, and work out the members' spread and shares."}, "notes": ["Energies in BEEF-vdW, by VASP. Each spread is one standard deviation over its ensemble of functionals, with the structures and densities held.", "It wasn't set against any competing phase."], "values": {"formation_energy_in_BEEF-vdW_in_eV_per_atom": -2.417, "spread_of_the_formation_energy_over_BEEF-vdW's_ensemble_in_eV_per_atom": 0.221}, "structure": {"cell": {"a": 9.443, "c": 10.471}, "sites": [["Li", "16b", 0.157, 0.1727, 0], ["B", "16b", 0.0521, 0.1127, 0.7408], ["B", "16b", 0.0853, 0.3317, 0.6092], ["O", "8a", 0, 0, 0.1613], ["O", "16b", 0.058, 0.3438, 0.0889], ["O", "16b", 0.0689, 0.1778, 0.3134], ["O", "16b", 0.1362, 0.2192, 0.6752]], "relaxed_in": "r²SCAN", "starting_structure": "a measured one from the Crystallography Open Database"}, "notes_on_the_results": {"notes": ["The crystal was relaxed again in BEEF-vdW, and its volume grew by 6.5%.", "Formation energy: −2.417 eV per atom, with a spread of 0.221, from bcc Li (space group Im-3m), α-rhombohedral B (space group R-3m) and O₂ molecules."], "on_the_method": {"uncertainty_of_the_calculation": {"formation energy": "0.22 eV per atom"}}}, "run_times": {"this_calculation": ["VASP, BEEF-vdW single point, 2 runs (52 atoms): 41 s (16 k-points, light settings) and 2.4 min (75 k-points) on 32 vCPUs (Intel Xeon).", "The learned potential PET-OMat, finite-difference Hessian to precondition DFT's relaxation (52 atoms): 18 s on 4 vCPUs (AMD EPYC).", "VASP, BEEF-vdW relaxation (52 atoms, 16 k-points, 6 steps): 9.1 min on 32 vCPUs (AMD EPYC).", "VASP, BEEF-vdW single point with its error ensemble (52 atoms, 75 k-points): 4.5 min on 32 vCPUs (AMD EPYC).", "VASP, BEEF-vdW single point with its error ensemble, 3 runs: from 11 s (1 atom, 18×18×18 k-mesh) to 4.4 min (2 atoms, 1 k-point, spin-polarised) on 16 vCPUs (AMD EPYC), summing to 5.2 min.", "Together these used 10 vCPU-hours."]}}